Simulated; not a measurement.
{"formula": "Pd6AlSn", "space_group": "P4/mmm", "property": "relaxed structure and formation energy", "method": {"name": "r²SCAN", "program": "dft", "known_error": "On alloys and other crystals with few anions or none in our tests, it missed measured formation enthalpies by 0.05 eV per atom and volumes by 1.5% on average. Its competing phases and elements may have used any of our builds. Put on one zero, their energies agreed within 0.13 meV per atom in nine of ten, but about one magnetic run in fifty ended in another state."}, "notes": ["A learned potential took the relaxation's first steps, and DFT finished it. No distortion of lower symmetry was looked for, except any that an order of spins or orbitals brings, so the crystal may be unstable against one.", "The values with spin–orbit coupling rest on a further run, with no atom moved. All the others leave it out.", "The hull is built from a list of measured and predicted phases of these elements, in the same method. Most of those were relaxed by a learned potential and then loosely by DFT, which in a few left the potential's cell as it was.", "In our tests the cohesive energies of 22 transition metals missed by 0.4 eV per atom on average, and a compound carries its elements' errors in proportion.", "The states at the Fermi level are averaged over about 0.1 eV.", "A label such as Pd1 counts that element's sites, in the structure's order.", "The formation energy is relative to fcc Pd (ferromagnetic in r²SCAN, unlike the real metal; the moments lower that metal by about 10 meV per Pd atom), fcc Al and grey Sn.", "Our list of phases has no other structure of this formula, so none was compared.", "r²SCAN puts grey tin, the reference for Sn, about 0.1 eV per atom too far below white tin, the metal (against the real difference in Mehl et al., arXiv:2010.07168). So a metal's formation energy can be about 0.1 eV too high for each Sn atom, as our fit to measured intermetallics also finds, with a wide scatter. That changes its energy above the hull only where elemental Sn is a competing phase."], "structure": {"cell": {"a": 3.951, "c": 7.827}, "sites": [["Pd", "1a", 0, 0, 0], ["Pd", "1b", 0, 0, 0.5], ["Pd", "4i", 0, 0.5, 0.2398], ["Al", "1c", 0.5, 0.5, 0], ["Sn", "1d", 0.5, 0.5, 0.5]], "relaxed_in": "r²SCAN", "before_relaxation": {"source": "a calculated one from the Alexandria database", "space_group": "P4/mmm", "cell": {"a": 3.981, "c": 7.932}, "sites": [["Pd", "1a", 0, 0, 0], ["Pd", "1b", 0, 0, 0.5], ["Pd", "4i", 0, 0.5, 0.24], ["Al", "1c", 0.5, 0.5, 0], ["Sn", "1d", 0.5, 0.5, 0.5]]}}, "values": {"formation_energy_eV_per_atom": -0.544, "energy_above_hull_meV_per_atom": 32, "cohesive_energy_eV_per_atom": 4.48, "band_gap_eV": 0.0, "states_at_fermi_level_per_eV_per_atom": 0.65, "unenhanced_sommerfeld_coefficient_mJ_per_K2_per_mol_of_atoms": 1.53, "density_g_per_cm3": 10.66, "volume_Å3_per_atom": 15.28, "magnetic_order": "none", "formation_energy_with_spin_orbit_eV_per_atom": -0.54, "band_gap_with_spin_orbit_eV": 0.0, "states_at_fermi_level_with_spin_orbit_per_eV_per_atom": 0.65, "dimensions_of_bonding": 3, "is_polar": false, "nearest_neighbours_Å": {"Pd–Al": 2.73, "Pd–Pd": 2.73, "Pd–Sn": 2.79}, "neighbours": {"Pd1": "8 Pd at 2.73 Å and 4 Al at 2.79 Å [cuboctahedron]", "Pd2": "4 Sn at 2.79 Å and 8 Pd at 2.84 Å [cuboctahedron]", "Pd3": "8 Pd (2 at 2.73, 4 at 2.79 and 2 at 2.84 Å), 2 Al at 2.73 Å and 2 Sn at 2.84 Å [cuboctahedron]", "Al": "12 Pd (8 at 2.73 and 4 at 2.79 Å) [cuboctahedron]", "Sn": "12 Pd (4 at 2.79 and 8 at 2.84 Å) [cuboctahedron]"}, "shortest_distances_of_other_pairs_Å": {"Al–Sn": 3.91, "Al–Al": 3.95, "Sn–Sn": 3.95}, "lowest_mixture_of_other_formulas": [{"formula": "Pd3Sn", "space_group": "Pm-3m", "share_of_atoms": 0.5, "formation_energy_eV_per_atom": -0.5, "structure_is_from": "the Materials Project"}, {"formula": "Pd13Al5", "space_group": "C2/m", "share_of_atoms": 0.375, "formation_energy_eV_per_atom": -0.714, "structure_is_by_analogy": true}, {"formula": "Pd5Al", "space_group": "Pnma", "share_of_atoms": 0.125, "formation_energy_eV_per_atom": -0.463, "structure_is_from": "the Materials Project"}], "energy_above_that_mixture_meV_per_atom": 32}, "notes_on_the_results": {"notes": ["The relaxed crystal is itself among the listed phases, one from Alexandria.", "No lower state came from starting with parallel spins."]}, "run_times": {"relaxation_and_ground_state": ["The learned potential PET-MAD, first guess at the structure, which DFT may not use (8 atoms): 13 s on 4 vCPUs (Intel Xeon).", "r²SCAN single point, 5 runs (8 atoms): from 6 s (294 k-points, light settings) to 14 s (810 k-points) on 4 vCPUs (AMD EPYC), summing to 48 s.", "r²SCAN relaxation (8 atoms, 294 k-points, 4 steps): 13 s on 4 vCPUs (AMD EPYC).", "r²SCAN relaxation (8 atoms, 810 k-points, 5 steps): 10 s on 16 vCPUs (AMD EPYC).", "r²SCAN single point with band energies (8 atoms, 384 k-points, bands at 186 k-points): 20 s on 4 vCPUs (AMD EPYC).", "r²SCAN single point with density of states (8 atoms, 144 k-points, 1,152-point k-mesh for the density of states): 16 s on 4 vCPUs (AMD EPYC).", "r²SCAN+SOC single point with density of states (8 atoms, 144 k-points, 1,152-point k-mesh for the density of states): 14 s on 16 vCPUs (AMD EPYC).", "Together these used 14 vCPU-minutes."]}}